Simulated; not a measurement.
{"title": "HBr replacing NH₂ on (*N)₂(*NH)Si(NH₂), on β-Si₃N₄(0001) with 6.0 NH₂ and 6.0 NH per nm²", "sort": "exchange of an end group", "process": "chemical etching, by neutral molecules or atoms in a vacuum, with no ions, light or solvent", "equation": "(*N)₂(*NH)Si(NH₂) + HBr(g) → (*N)₂(*NH)SiBr + NH₃(g)", "notation": "A star marks an atom that is bound to the rest of the solid, a dot a dangling bond, and (g) one molecule or atom in the gas.", "surface": "β-Si₃N₄(0001) with 6.0 NH₂ and 6.0 NH per nm².", "molecules": ["HBr, hydrogen bromide"], "series": [{"series": "A molecule breaks one of a surface atom's bonds (the proton's relay: none; the surface: β-Si₃N₄(0001) with 6.0 NH₂ and 6.0 NH per nm²; the site: 1; the bond: to NH₂; the atom's end groups: (NH₂); the atom's bonds to the solid: 3)", "what_changes": "the etchant", "here": "HBr"}, {"series": "A molecule breaks one of a surface atom's bonds (the etchant: HBr; the proton's relay: none; the atom's end groups: (NH₂); the atom's bonds to the solid: 3; the kind of bond: an end group's)", "what_changes": "the surface and its site", "here": "β-Si₃N₄(0001) with 6.0 NH₂ and 6.0 NH per nm²; site 1; (*N)₂(*NH)Si(NH₂); bond to NH₂"}], "method": {"slab": "The slab was cut from the bulk crystal, with five atomic planes. Its lowest layers are held at the bulk's places, and their cut bonds are capped with H. Its top was annealed with the learned potential PET-MAD-S 1.6, and r²SCAN+rVV10 then chose among several forms. For this record DFT relaxed all but the 60 held atoms of the slab's 159 (Si₄₅N₆₉H₄₅), in a periodic cell of 13.16 by 13.16 Å at 120° (1.50 nm²) that is 25 Å high.", "dft": "Plane-wave PAW DFT, with a cutoff of 510 eV (around which the plane waves fade out), the Γ point alone, Gaussian smearing of 0.01 eV and a dipole correction. Each gas is one molecule in a box, at the same cutoff. Structures were converged on r²SCAN+rVV10's own forces, to 0.03 eV/Å unless a doubt says otherwise, by our optimiser, in which a learned potential only chooses the next point. Each energy is then a single point with a search for lower electronic states, magnetic ones included. The values in HSE06-D3(BJ), rev-vdW-DF2, RPBE and ωB97M-V are such single points on r²SCAN+rVV10's structures, and not those methods' own minima or saddles. RPBE has no dispersion term, so can put a state that dispersion binds, as it does a large adsorbed molecule, far too high.", "search": "Paths were searched with the potential PET-MAD (PET-MAD-S 1.6, learned from r²SCAN without spin), with D3(BJ) added. From 1 choice of reacting atoms it relaxed 152 poses with the bonds half made, tried to climb from 2 of them to saddles, and drove the bonds from 16 other starts, and found 18 paths, repeats included. 3 of the lowest paths were then tried in DFT. The record gives one that runs downhill from the gas if there is one, and otherwise the lowest, preferring those without side reactions. Each saddle has a negative curvature in DFT, and was followed down on both sides. A lower path, or another reaction altogether, may exist. Any barrier between the gas and the path's start wasn't searched for in DFT. Beside those counts, a second search from 21 new starts, with another learned potential, offered DFT one further path. The path that is given came from it. The lowest product was also sought by a second search, from new starts. Adsorbed forms were then sought again, by 226 relaxations on PET-MAD, this time also keeping those in which a proton passes to a base. Some began on the nearby NH₂ groups, which was only tried for hydrogen halides. DFT relaxed 2 of the new forms.", "clusters": "A value “on a cluster” is the slab's in ωB97M-V, plus the named method's less ωB97M-V's on H9BrN4Si, which is cut from each structure around the reacting atoms, with H on its 5 cut bonds. A gas is its own cluster. Those runs are the DFT code's, all-electron and scalar-relativistic, with the functionals in x2c-TZVPPall with added diffuse functions, and with no counterpoise correction. CCSD(T) is on restricted Hartree–Fock orbitals, with a frozen core and frozen natural orbitals, in x2c-TZVPPall, and MP2 adds the step to x2c-QZVPPall with diffuse functions, without extrapolating. Whatever the cluster leaves out, such as most of a molecule's binding by dispersion, stays the hybrid's. As a test of the cut, the change from r²SCAN+rVV10 to ωB97M-V in the reaction energy differs by 0.04 eV between cluster and slab, or 11% of that value.", "zero_point_terms": "They are harmonic, from the vibrations of 10 atoms at and around the reacting bonds, with all the others held.", "warnings": "The optimiser's points go through the program's interface for dynamics, which can warn of a trajectory's energy whenever the search jumps to an unrelated structure. A real change of electronic state at a given structure shows against its single point, and is then listed as a doubt."}, "known_errors": ["Where 17 saddles from the same search were set against experiments, mostly for small molecules on silicon and metals, r²SCAN+rVV10's energy from the gas was off by 0.38 eV on average (70% of their mean size), and too low in 16. Against seven measured activation energies of eliminations from silanes, halodisilanes and germanes in the gas, r²SCAN+rVV10 with zero-point terms was off by 0.18 eV on average (8%), and missed our mark on the changes between like reactions (0.28 eV off, or about 100% of their mean size). On those molecules ωB97M-V (7%) and CCSD(T) (5%) met our marks. The highest step of one atom's removal didn't predict the measured activation energies of eight whole etches of Si and SiO₂, and missed our mark. Three of those, all by halogens or their atoms, had a stage for which no path to a stable product was found, and the other five were off by 0.8 eV on average (about 80%).", "In a random 44 steps with a whole barrier, a harder search from another seed moved that by a mean 0.04 eV (3%), and lowered no highest saddle by over 0.05 eV, but in two it found only a barrier 0.3 or 0.5 eV (5 or 48%) higher. Of eight with a partial or stray path, it lowered one by 1.05 eV (75% of those barriers' mean). Of 11 with no barrier, it gave a saddle in one. ", "Energies are electronic ones, extrapolated to no smearing, with no zero-point, thermal or entropy terms and no spin–orbit coupling. They hold for this slab and coverage, and the slab's size wasn't varied for this case.", "A lower adsorbed form may still lie nearby. "], "doubts": ["The crystal's own narrow channels run straight through the slab, to its held back.", "Some of these results are doubtful; see the notes after them."], "reacting_bonds": {"mechanism_searched": "The reacting Si atom gains Br, and the N atom from which it parts gains H.", "site_and_mechanism": "directly", "bonds_to_form": ["Si85–Br160", "N133–H161"], "bonds_to_break": ["Br160–H161", "Si85–N133"]}, "outcome": "One saddle was found on the path.", "values": [{"quantity": "barrier, for a later part of the step", "definition": "The energy of the saddle less that of the path's start.", "eV": {"r²SCAN+rVV10": 1.9, "CCSD(T) on a cluster": 1.95, "HSE06-D3(BJ)": 1.99, "rev-vdW-DF2": 1.78, "RPBE": 1.94, "ωB97M-V": 1.87}, "agreement": "The slab's 4 methods with dispersion span 0.21 eV, or 11% of r²SCAN+rVV10's value.", "zero_point_term_to_add_eV": {"r²SCAN+rVV10": -0.01}}, {"quantity": "saddle's energy from the gas, for a later part of the step", "definition": "The energy of the saddle less that of the reactants apart. It's negative where the saddle lies below the gas's level.", "eV": {"r²SCAN+rVV10": 0.71, "CCSD(T) on a cluster": 0.94, "HSE06-D3(BJ)": 0.73, "rev-vdW-DF2": 0.71, "RPBE": 1.21, "ωB97M-V": 0.79}, "agreement": "The slab's 4 methods with dispersion agree on the sign, and span 0.08 eV, or 11% of r²SCAN+rVV10's value. RPBE, without dispersion, has the same sign as r²SCAN+rVV10.", "zero_point_term_to_add_eV": {"r²SCAN+rVV10": 0.16}}, {"quantity": "reverse barrier, for a part of the step", "definition": "The energy of the saddle less that of the path's end.", "eV": {"r²SCAN+rVV10": 1.41, "CCSD(T) on a cluster": 1.61, "HSE06-D3(BJ)": 1.51, "rev-vdW-DF2": 1.34, "RPBE": 1.65, "ωB97M-V": 1.49}, "agreement": "The slab's 4 methods with dispersion span 0.17 eV, or 12% of r²SCAN+rVV10's value.", "zero_point_term_to_add_eV": {"r²SCAN+rVV10": 0.04}}, {"quantity": "adsorption energy", "definition": "The energy of the path's start less that of the reactants apart. It's negative where the gas binds, and includes a proton's move to a base. Only places near the reacting sites were searched.", "eV": {"r²SCAN+rVV10": -1.19, "CCSD(T) on a cluster": -1.01, "HSE06-D3(BJ)": -1.26, "rev-vdW-DF2": -1.07, "RPBE": -0.73, "ωB97M-V": -1.07}, "agreement": "The slab's 4 methods with dispersion agree on the sign, and span 0.19 eV, or 16% of r²SCAN+rVV10's value. RPBE, without dispersion, has the same sign as r²SCAN+rVV10.", "zero_point_term_to_add_eV": {"r²SCAN+rVV10": 0.17}}, {"quantity": "reaction energy", "definition": "The energy of the products apart less that of the reactants apart. It's negative where the step releases energy. The surface after was relaxed from this path's end, and may not be in its lowest form.", "eV": {"r²SCAN+rVV10": -0.42, "CCSD(T) on a cluster": -0.4, "HSE06-D3(BJ)": -0.5, "rev-vdW-DF2": -0.39, "RPBE": -0.41, "ωB97M-V": -0.43}, "agreement": "The slab's 4 methods with dispersion agree on the sign, and span 0.11 eV, or 26% of r²SCAN+rVV10's value. RPBE, without dispersion, has the same sign as r²SCAN+rVV10.", "zero_point_term_to_add_eV": {"r²SCAN+rVV10": 0.06}}, {"quantity": "reaction energy before anything leaves", "definition": "The energy of the path's end less that of the reactants apart.", "eV": {"r²SCAN+rVV10": -0.7, "CCSD(T) on a cluster": -0.67, "HSE06-D3(BJ)": -0.78, "rev-vdW-DF2": -0.64, "RPBE": -0.44, "ωB97M-V": -0.7}, "agreement": "The slab's 4 methods with dispersion agree on the sign, and span 0.14 eV, or 20% of r²SCAN+rVV10's value. RPBE, without dispersion, has the same sign as r²SCAN+rVV10.", "zero_point_term_to_add_eV": {"r²SCAN+rVV10": 0.12}}, {"quantity": "desorption energy of what leaves", "definition": "The energy of the products apart less that of the path's end. It includes the surface's relaxation afterwards, and no barrier to it was searched for.", "eV": {"r²SCAN+rVV10": 0.28, "CCSD(T) on a cluster": 0.27, "HSE06-D3(BJ)": 0.27, "rev-vdW-DF2": 0.25, "RPBE": 0.02, "ωB97M-V": 0.27}, "agreement": "The slab's 4 methods with dispersion agree on the sign, and span 0.03 eV, or 11% of r²SCAN+rVV10's value.", "zero_point_term_to_add_eV": {"r²SCAN+rVV10": -0.06}}], "rate_constants": {"about": "log₁₀ of rates in s⁻¹ over one saddle at one site, by harmonic transition-state theory. Each takes its method's energies, and r²SCAN+rVV10's quantum vibrations of the atoms that the zero-point terms cover, with those under 50 cm⁻¹ raised to that. The spread is that of the methods with dispersion. It isn't the whole error, since tunnelling, other paths, anharmonic motion and the other atoms' entropy are left out. None is given where a barrier is too low for the theory, or from a molecule that the method binds by under 3kT. They haven't been checked against measurements, and aren't rates of growth or etching.", "tables": [{"of": "From the gas over the saddle. It's for a free site and an ideal gas at 1 Torr, and holds while adsorbed molecules mostly desorb again. None is given where they would mostly fill the site. That saddle is only a later part's, and an earlier one may lie higher.", "rates": [{"celsius": 250, "log10_per_second": {"r²SCAN+rVV10": -5.8, "CCSD(T) on a cluster": -8.1, "HSE06-D3(BJ)": null, "rev-vdW-DF2": -5.8, "RPBE": -10.7, "ωB97M-V": -6.6}}, {"celsius": 600, "log10_per_second": {"r²SCAN+rVV10": -2.4, "CCSD(T) on a cluster": -3.7, "HSE06-D3(BJ)": -2.5, "rev-vdW-DF2": -2.4, "RPBE": -5.3, "ωB97M-V": -2.9}, "spread_in_decades": 1.3}]}, {"of": "From the path's start over the saddle. The molecule can desorb instead, so this doesn't rank gases by how readily they react. That saddle is only a later part's, and an earlier one may lie higher.", "rates": [{"celsius": 25, "log10_per_second": {"r²SCAN+rVV10": -19.3, "CCSD(T) on a cluster": -20.2, "HSE06-D3(BJ)": -20.9, "rev-vdW-DF2": -17.3, "RPBE": -20.1, "ωB97M-V": -18.8}, "spread_in_decades": 3.6}, {"celsius": 250, "log10_per_second": {"r²SCAN+rVV10": -5.4, "CCSD(T) on a cluster": -5.9, "HSE06-D3(BJ)": -6.3, "rev-vdW-DF2": -4.2, "RPBE": -5.8, "ωB97M-V": -5.1}, "spread_in_decades": 2.1}, {"celsius": 600, "log10_per_second": {"r²SCAN+rVV10": 2.1, "CCSD(T) on a cluster": 1.8, "HSE06-D3(BJ)": 1.6, "rev-vdW-DF2": 2.8, "RPBE": 1.9, "ωB97M-V": 2.3}, "spread_in_decades": 1.2}]}, {"of": "Backwards from the path's end over the saddle. The molecule can desorb instead, so this doesn't rank gases by how readily they react. That saddle is only a later part's, and an earlier one may lie higher.", "rates": [{"celsius": 25, "log10_per_second": {"r²SCAN+rVV10": -13.1, "CCSD(T) on a cluster": -16.5, "HSE06-D3(BJ)": -14.8, "rev-vdW-DF2": -12.0, "RPBE": null, "ωB97M-V": -14.5}, "spread_in_decades": 4.5}, {"celsius": 250, "log10_per_second": {"r²SCAN+rVV10": -2.7, "CCSD(T) on a cluster": -4.7, "HSE06-D3(BJ)": -3.7, "rev-vdW-DF2": -2.1, "RPBE": null, "ωB97M-V": -3.6}, "spread_in_decades": 2.6}]}]}, "notes": ["A separate search over sites and conformers found no product of this equation alone that lies more than 0.05 eV below this path's."], "states": {"about": "All of these are r²SCAN+rVV10's, unless a key names another method. An atom's number is its place in the cell, and a bonded neighbour is any atom within about 1.3 times the sum of the covalent radii, which at a saddle can be a mere contact. Energies count from the surface before the step, with any arriving gas far away. An imaginary wavenumber is from DFT's curvature along a direction that the optimiser's model gave, so its size is a lower limit. Stiff vibrations are the harmonic ones above 1300 cm⁻¹, of the atoms around the reacting bonds alone. A slab's gap and edges are those of the whole thin slab at its k-points, surface states and underside included, so they aren't the material's own. Where a molecule has no bound empty level, its LUMO is a state of its box. The dipole is the whole cell's, and is positive where its positive end is on top.", "in_order": [{"state": "the surface before the step", "is": "a minimum", "lengths_Å": {"Si85–N133": 1.73}, "stiff_vibrations_per_cm": [1536, 3418, 3525, 3624], "bonded_neighbours_Å": {"Si85": "N99 1.71, N94 1.73, N133 1.73, N79 1.73", "N133": "H139 1.01, H136 1.01, Si85 1.73"}, "bader_charges_e": {"Si85": 3.22, "N133": -1.56}, "gap_eV": {"r²SCAN+rVV10": 3.73, "HSE06-D3(BJ)": 4.21}, "band_edges_from_the_vacuum_eV": {"r²SCAN+rVV10": {"highest_filled": -4.25, "lowest_empty": -0.52}, "HSE06-D3(BJ)": {"highest_filled": -4.84, "lowest_empty": -0.63}}, "dipole_e_Å": 0.76}, {"state": "the arriving gas", "is": "a molecule of HBr", "lengths_Å": {"Br160–H161": 1.42}, "stiff_vibrations_per_cm": [2637], "bonded_neighbours_Å": {"Br160": "H161 1.42", "H161": "Br160 1.42"}, "bader_charges_e": {"Br160": -0.13, "H161": 0.13}, "homo_lumo_gap_eV": {"r²SCAN+rVV10": 6.8, "HSE06-D3(BJ)": 7.31}}, {"state": "the path's start", "is": "a minimum", "energy_eV": -1.19, "lengths_Å": {"Si85–Br160": 3.98, "N133–H161": 1.08, "Br160–H161": 2.05, "Si85–N133": 1.82}, "stiff_vibrations_per_cm": [1377, 1550, 1628, 2500, 3151, 3459, 3515], "bonded_neighbours_Å": {"Si85": "N99 1.69, N94 1.70, N79 1.72, N133 1.82", "N133": "H136 1.02, H139 1.04, H161 1.08, Si85 1.82", "Br160": "none", "H161": "N133 1.08"}, "bader_charges_e": {"Si85": 3.22, "N133": -1.45, "Br160": -0.78, "H161": 0.48, "sum over the atoms from the gas": -0.29}, "gap_eV": {"r²SCAN+rVV10": 4.2, "HSE06-D3(BJ)": 4.76}, "dipole_e_Å": -0.36}, {"state": "the saddle", "is": "a saddle", "energy_eV": 0.71, "lengths_Å": {"Si85–Br160": 2.85, "N133–H161": 1.02, "Br160–H161": 2.65, "Si85–N133": 2.73}, "angles_deg": {"H161–Br160–Si85": 70, "N133–Si85–Br160": 63, "Br160–H161–N133": 95, "Si85–N133–H161": 104}, "imaginary_wavenumber_per_cm": 176, "stiff_vibrations_per_cm": [1615, 1633, 3396, 3521, 3535, 3571], "bonded_neighbours_Å": {"Si85": "N99 1.68, N94 1.69, N79 1.74, Br160 2.85", "N133": "H139 1.01, H161 1.02, H136 1.02", "Br160": "Si85 2.85", "H161": "N133 1.02"}, "bader_charges_e": {"Si85": 2.97, "N133": -1.13, "Br160": -0.69, "H161": 0.39}, "gap_eV": {"r²SCAN+rVV10": 2.99, "HSE06-D3(BJ)": 3.85}, "dipole_e_Å": 0.14}, {"state": "the path's end", "is": "a minimum", "energy_eV": -0.7, "lengths_Å": {"Si85–Br160": 2.3, "N133–H161": 1.01, "Br160–H161": 5.07, "Si85–N133": 6.9}, "stiff_vibrations_per_cm": [1665, 1673, 3426, 3445, 3555, 3575], "bonded_neighbours_Å": {"Si85": "N99 1.69, N94 1.71, N79 1.72, Br160 2.30", "N133": "H136 1.01, H161 1.01, H139 1.02", "Br160": "Si85 2.30", "H161": "N133 1.01"}, "bader_charges_e": {"Si85": 3.12, "N133": -1.07, "Br160": -0.76, "H161": 0.35}, "gap_eV": {"r²SCAN+rVV10": 3.79, "HSE06-D3(BJ)": 4.26}, "dipole_e_Å": 0.62}, {"state": "the surface after the step", "is": "a minimum", "lengths_Å": {"Si85–Br160": 2.29}, "stiff_vibrations_per_cm": [3421], "bonded_neighbours_Å": {"Si85": "N99 1.69, N94 1.71, N79 1.72, Br160 2.29", "Br160": "Si85 2.29"}, "bader_charges_e": {"Si85": 3.12, "Br160": -0.76}, "gap_eV": {"r²SCAN+rVV10": 3.96, "HSE06-D3(BJ)": 4.45}, "band_edges_from_the_vacuum_eV": {"r²SCAN+rVV10": {"highest_filled": -4.58, "lowest_empty": -0.62}, "HSE06-D3(BJ)": {"highest_filled": -5.17, "lowest_empty": -0.72}}, "dipole_e_Å": 0.49}, {"state": "the leaving gas", "is": "a molecule of NH₃", "lengths_Å": {"N133–H161": 1.01}, "stiff_vibrations_per_cm": [1669, 1669, 3474, 3591, 3592], "bonded_neighbours_Å": {"N133": "H136 1.01, H161 1.01, H139 1.01", "H161": "N133 1.01"}, "bader_charges_e": {"N133": -1.05, "H161": 0.35}, "homo_lumo_gap_eV": {"r²SCAN+rVV10": 6.23, "HSE06-D3(BJ)": 6.76}}]}, "structures": {"about": "Positions in Å of the reacting groups and the atoms that hold them, with the vacuum along +z. The minima and saddles are r²SCAN+rVV10's. The slab is periodic in its plane, so two bonded atoms may be printed a cell apart.", "the path's start": "N79 1.97 1.38 11.54; Si85 1.54 2.27 12.94; N94 2.20 3.81 13.17; N99 -0.15 2.38 12.94; N133 1.96 1.30 14.42; H136 2.93 1.40 14.70; H139 1.79 0.30 14.20; Br160 0.08 2.44 16.64; H161 1.34 1.63 15.24", "the saddle": "N79 1.96 1.38 11.61; Si85 1.49 2.26 13.04; N94 2.21 3.78 13.19; N99 -0.18 2.39 12.91; N133 3.17 0.85 14.68; H136 3.99 0.27 14.54; H139 2.39 0.25 14.94; Br160 0.76 2.07 15.79; H161 3.32 1.47 15.47", "the path's end": "N79 1.96 1.38 11.57; Si85 1.52 2.25 12.98; N94 2.19 3.81 13.14; N99 -0.16 2.41 12.94; N133 6.40 -0.92 16.70; H136 6.45 -1.88 17.01; H139 5.62 -0.88 16.04; Br160 2.03 1.31 15.01; H161 6.11 -0.38 17.50"}, "notes_on_the_results": {"doubts": ["At the path's start Br160–H161 parted already. No saddle was located for that, and one may lie higher."]}, "run_times": ["search for the step's paths with the learned potential PET-MAD and D3(BJ) (161 atoms): 3,100 s on 16 vCPUs (AMD EPYC).", "starts for a second search with the learned potential PET-MAD and D3(BJ) (161 atoms): 588 s on 8 vCPUs (AMD EPYC).", "searches for saddles and their ends with a learned potential, and not DFT (161 atoms): 22 s on one shared H100.", "single points on a second search's paths with the learned potential PET-MAD and D3(BJ) (161 atoms): 178 s on 4 vCPUs (AMD EPYC).", "r²SCAN+rVV10 relaxation, with the learned potential PET-MAD choosing the steps, 7 runs (157 to 161 atoms): 63 to 124 s each on 16 vCPUs (AMD EPYC, Intel Xeon, Intel Xeon Platinum 8488C).", "r²SCAN+rVV10 single point, with a search for lower electronic states, 10 runs (157 to 161 atoms): 50 to 279 s each on 16 vCPUs (AMD EPYC, Intel Xeon).", "r²SCAN+rVV10 relaxation of a molecule in the DFT code, with the learned potential PET-MAD choosing the steps, 3 runs (2 to 4 atoms): 11 to 41 s each on 8 vCPUs (AMD EPYC, Intel Xeon).", "r²SCAN+rVV10 single point of a molecule in the DFT code, with a search for lower electronic states, 3 runs (2 to 4 atoms): 13 to 35 s each on 8 vCPUs (AMD EPYC, Intel Xeon).", "r²SCAN+rVV10 search for saddles and their ends in the DFT code, with the learned potential PET-MAD choosing the steps, 3 runs (161 atoms): 242 to 1,225 s each on 16 vCPUs (AMD EPYC).", "search for the lowest product with the learned potential PET-MAD and D3(BJ) (161 atoms): 296 s on 16 vCPUs (AMD EPYC).", "first guesses at the step's saddles with the learned potential PET-MAD and D3(BJ) (161 atoms): 348 s on 16 vCPUs (Intel Xeon).", "relaxations with a learned potential, and not DFT (157 atoms): 22 s on one shared H100.", "checks of the proposed structures with the learned potential PET-MAD and D3(BJ) (161 atoms): 42 s on 8 vCPUs (AMD EPYC).", "rev-vdW-DF2 single point of a molecule in the DFT code, with a search for lower electronic states, 2 runs (2 to 4 atoms): 11 to 12 s each on 8 vCPUs (AMD EPYC).", "RPBE single point of a molecule in the DFT code, with a search for lower electronic states, 2 runs (2 to 4 atoms): 6 to 9 s each on 8 vCPUs (AMD EPYC).", "HSE06-D3(BJ) single point of a molecule in the DFT code, with a search for lower electronic states, 2 runs (2 to 4 atoms): 14 to 15 s each on 8 vCPUs (AMD EPYC).", "ωB97M-V single point of a molecule in the DFT code, with a search for lower electronic states, 2 runs (2 to 4 atoms): 37 to 59 s each on 8 vCPUs (AMD EPYC, Intel Xeon).", "rev-vdW-DF2 single point, with a search for lower electronic states (159 atoms): 50 s on 16 vCPUs (AMD EPYC).", "RPBE single point, with a search for lower electronic states (159 atoms): 25 s on 16 vCPUs (Intel Xeon).", "HSE06-D3(BJ) single point, with a search for lower electronic states (159 atoms): 14 s on one H200.", "ωB97M-V single point, with a search for lower electronic states (159 atoms): 24 s on one H100.", "rev-vdW-DF2 single points on 4 structures in the DFT code, with a search for lower electronic states (161 atoms): 205 s on 16 vCPUs (AMD EPYC).", "RPBE single points on 4 structures in the DFT code, with a search for lower electronic states (161 atoms): 112 s on 16 vCPUs (Intel Xeon).", "HSE06-D3(BJ) single points on 4 structures in the DFT code, with a search for lower electronic states (161 atoms): 62 s on one H200.", "ωB97M-V single points on 4 structures in the DFT code, with a search for lower electronic states (161 atoms): 84 s on one H200.", "r²SCAN+rVV10 force constants by finite differences in the DFT code, 5 runs (157 to 161 atoms): 352 to 856 s each on 16 vCPUs (AMD EPYC, Intel Xeon).", "r²SCAN+rVV10 force constants by finite differences in the DFT code, 2 runs (2 to 4 atoms): 19 to 50 s each on 8 vCPUs (AMD EPYC).", "search for adsorbed complexes with the learned potential PET-MAD and D3(BJ), 2 runs (161 atoms): 784 to 961 s each on 16 vCPUs (AMD EPYC).", "single points of a molecule or a capped cluster in HSE06-D3(BJ), ωB97M-V, r²SCAN+rVV10, in a triple-zeta basis, in the DFT code, 7 runs (2 to 15 atoms): 4 to 16 s each on 8 vCPUs (AMD EPYC, Intel Xeon).", "CCSD(T) of a molecule or a capped cluster in a triple-zeta basis, with MP2 in a quadruple-zeta one, in the DFT code, 3 runs (2 to 13 atoms): 5 to 64 s each on 8 vCPUs (AMD EPYC).", "CCSD(T) of a molecule or a capped cluster in a triple-zeta basis, with MP2 in a quadruple-zeta one, in the DFT code, 4 runs (11 to 15 atoms): 29 to 49 s each on 16 vCPUs (AMD EPYC)."]}